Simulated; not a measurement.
{"material": "amorphous SiO₂/largely crystalline HfO₂ with an oxide layer of 50% In and 50% Sn", "family": "dipole layers between amorphous silica and largely crystalline hafnia", "design": {"dopant": "Sn", "codopant": "In", "share": 50}, "added_cations_1e14_per_cm2": {"In": 3.63, "Sn": 3.63}, "method": "Learned potentials made this structure. NEP89 quenched the two films, and PET-MAD relaxed them, and then, with every mass set to 25 u, melted the middle of the stack at 5000 K, held it at 3200 K for 4.5 ps, cooled it to 1400 K in 9 ps and then to 100 K, and relaxed it. r²SCAN at 500 eV (PAW, Γ point, dipole correction) then relaxed it for up to 12 steps, towards 0.12 eV/Å. Atoms tagged 0 stayed where the potentials put them, and those tagged 2 moved as one body. The undoped stacks' and crystalline oxides' values were calculated beforehand in the DFT code, with the same PAW files. A threshold shift is the vacuum step of a blank, which is the same stack with a layer of HfO₂, less this stack's.", "check_against_measurements": "This method missed its check: for six elements, differences between mean shifts were 0.32 V off, where 0.25 was allowed and predicting no change gives 0.44. That supports a large change's direction, and not its size. The other quantities are unchecked. No measured shift was compared for In. No measured shift was compared for Sn.", "limits": "There is no silicon channel, gate metal or fixed charge, and the layer was put at the interface by hand. The potentials have no explicit long-range electrostatics. PET-MAD's energies favour large dipoles more than r²SCAN's do, so it probably exaggerates differences between layers. The slab's free faces can set its gap. The melt's height is fixed by an assumed volume for each oxide, which the added thickness mostly repeats.", "note": "This is one small glass. Its step scatters from glass to glass by 0.6 to 1.2 V, depending on the layer, so only the mean of many is a prediction. A state's shares are as the DFT code divides it among the atoms, and another division would give other shares.", "zero_of_the_shifts": "The blank only adds HfO₂ to HfO₂, which should shift nothing, yet its vacuum step lies 0.26 ± 0.05 V from that of the stack with no layer, for an unknown cause. So the zero of these shifts is unsure by about that much, and those from the blank were mostly more negative than the measured ones. This layer's mean shift is negative from the blank and positive from the stack with no layer, so the calculation doesn't show which way it moves a threshold.", "threshold_shift_of_all_cells_V": {"mean": -0.106, "standard_error": 0.069, "cells": 125, "mean_from_the_stack_with_no_layer": 0.149}, "r2SCAN": {"vacuum_step_hafnia_less_silica_eV": -0.857, "slab_gap_eV": 2.67, "highest_filled_state_shares": {"O": 0.95, "Si": 0.0, "Hf": 0.05, "In": 0.0, "Sn": 0.0}, "lowest_empty_state_shares": {"O": 0.56, "Si": 0.08, "Hf": 0.01, "In": 0.05, "Sn": 0.3}, "threshold_shift_V": -0.141, "largest_force_left_eV_per_angstrom": 0.109, "dopants": {"In": {"effective_coordination_number": 4.59, "oxygen_bond_angstrom": 2.101, "share_of_its_oxygens_on_Si": 0.06, "share_of_its_oxygens_on_Hf": 0.89}, "Sn": {"effective_coordination_number": 5.01, "oxygen_bond_angstrom": 2.03, "share_of_its_oxygens_on_Si": 0.25, "share_of_its_oxygens_on_Hf": 0.75}}, "Si_O_Si_bridges": 44, "oxygens_on_one_Si": 8, "O_O_bonds": 0}, "structure_from_the_learned_potentials": {"cell_angstrom": [10.5, 10.5, 29.0], "elements": "O O Si Si Si Si O Si O O O Si O O O O O O O O Si Si Si Si O O O O O O O Si O O O O O O Si O Si O O O Si Si Si Si O O Si Si Si O O O Si O O O O O O Si Si Si O O O O O O Hf O O O Hf O Hf O O Hf Hf O Hf O O O O Hf O Hf Hf O O O O O O O O O O O O O O O O Hf O O Hf Hf O Hf O O O O Hf Hf Hf O Hf Hf Hf Hf O O O O O O Hf O O O O Hf Hf O O Hf O In O O In Sn Sn O O O O Sn O Sn In O O O In O O O", "tags": "0100001111100111010100100100001000100110110110111110111110110001001100001121112222212221222111221122212121111112122221121212122112112221121121211111111111111111111111", "positions_angstrom": [[1.488, 1.186, 6.938], [3.538, 1.464, 9.766], [5.208, 3.607, 6.283], [2.001, 6.512, 8.504], [0.108, 1.765, 7.633], [2.524, 10.424, 6.713], [9.624, 4.462, 13.511], [9.421, 10.398, 12.254], [9.272, 0.078, 16.233], [4.876, 4.536, 12.859], [9.397, 3.012, 10.948], [10.142, 4.735, 7.933], [2.964, 9.984, 8.231], [9.161, 9.797, 10.77], [4.521, 9.564, 10.257], [10.26, 7.046, 14.64], [0.076, 7.246, 5.139], [10.058, 9.348, 13.305], [6.92, 10.474, 6.151], [5.601, 9.18, 12.575], [5.449, 0.636, 6.485], [6.545, 5.991, 6.424], [4.554, 5.581, 11.71], [3.738, 6.014, 6.148], [5.057, 3.62, 7.899], [6.855, 3.781, 9.807], [7.717, 6.801, 5.668], [5.443, 2.107, 5.806], [2.614, 6.814, 5.315], [1.752, 9.341, 5.781], [2.055, 7.213, 9.943], [5.653, 4.68, 8.962], [9.348, 0.839, 7.124], [1.266, 7.563, 7.507], [7.013, 8.43, 10.494], [9.539, 5.99, 7.112], [3.376, 6.123, 7.732], [2.953, 8.383, 12.127], [8.025, 4.538, 13.258], [9.103, 8.836, 6.254], [4.117, 9.458, 11.838], [0.321, 1.716, 9.266], [10.342, 3.314, 7.153], [0.012, 1.046, 12.015], [8.341, 4.172, 10.407], [9.23, 7.217, 6.068], [3.339, 1.729, 11.353], [6.693, 7.974, 12.006], [4.661, 5.162, 10.128], [9.131, 4.77, 9.173], [0.317, 2.144, 10.852], [4.172, 0.146, 9.11], [2.037, 7.168, 11.565], [7.342, 3.041, 13.198], [7.372, 5.44, 14.436], [0.495, 7.189, 12.14], [9.828, 7.732, 13.204], [7.96, 9.428, 8.348], [1.876, 2.538, 11.33], [7.004, 0.66, 10.326], [6.523, 4.466, 5.857], [3.907, 4.44, 5.72], [3.986, 0.092, 5.965], [7.757, 9.746, 9.932], [1.427, 7.761, 5.891], [8.323, 10.082, 6.922], [5.476, 8.171, 17.058], [2.962, 5.894, 11.944], [5.176, 6.732, 5.957], [1.083, 5.178, 8.544], [6.45, 5.825, 8.075], [5.37, 0.556, 8.104], [7.39, 1.83, 19.706], [5.743, 5.593, 20.203], [7.467, 4.231, 22.039], [8.199, 7.694, 12.7], [7.317, 6.825, 19.693], [8.948, 5.623, 19.95], [7.467, 8.012, 23.418], [0.472, 6.765, 21.836], [3.967, 4.237, 22.048], [5.718, 5.348, 22.322], [3.965, 8.015, 23.423], [9.168, 2.898, 19.962], [5.717, 0.104, 22.33], [0.467, 4.236, 22.048], [9.217, 1.466, 23.81], [5.169, 3.526, 16.104], [2.216, 1.471, 23.818], [3.967, 2.767, 23.442], [5.717, 1.468, 23.808], [9.131, 4.415, 18.38], [0.227, 4.831, 15.057], [2.23, 0.293, 20.014], [2.217, 9.163, 23.854], [2.217, 3.916, 23.861], [3.36, 2.461, 14.624], [7.991, 0.381, 12.988], [9.213, 3.911, 23.86], [0.47, 9.49, 22.038], [3.959, 1.518, 21.855], [4.815, 2.288, 11.8], [2.216, 6.721, 23.801], [7.609, 3.182, 18.063], [7.466, 1.513, 21.853], [5.604, 2.846, 19.682], [4.818, 6.207, 15.371], [5.654, 8.119, 19.919], [2.299, 2.906, 20.126], [4.199, 1.658, 16.166], [2.018, 8.497, 16.271], [3.955, 6.766, 21.837], [6.737, 6.714, 15.908], [0.469, 8.013, 23.423], [5.719, 9.159, 23.85], [2.217, 0.109, 22.336], [7.467, 9.486, 22.032], [3.15, 8.238, 18.716], [1.805, 5.88, 17.125], [3.965, 9.49, 22.038], [9.142, 9.994, 18.284], [0.467, 2.766, 23.442], [2.135, 9.878, 18.079], [9.218, 6.716, 23.79], [0.484, 1.996, 19.84], [9.217, 5.347, 22.322], [2.217, 5.353, 22.327], [4.039, 6.823, 19.821], [5.71, 0.364, 20.211], [5.72, 3.913, 23.86], [5.709, 0.646, 15.422], [0.409, 0.782, 18.203], [5.715, 6.719, 23.788], [0.469, 1.518, 21.855], [7.467, 2.764, 23.438], [2.378, 5.646, 20.174], [7.259, 0.447, 18.13], [9.216, 9.156, 23.848], [9.164, 0.346, 20.119], [4.007, 4.354, 14.598], [9.218, 0.103, 22.331], [4.184, 0.258, 18.079], [7.465, 6.76, 21.834], [3.927, 1.664, 19.717], [2.325, 0.61, 16.413], [5.715, 4.162, 18.018], [7.918, 8.455, 18.668], [3.494, 2.805, 17.936], [3.584, 7.188, 16.71], [6.665, 1.688, 11.987], [5.814, 9.54, 18.526], [5.645, 6.763, 11.942], [10.295, 3.144, 15.901], [9.703, 5.73, 16.796], [4.118, 5.541, 18.174], [2.352, 4.422, 18.584], [7.978, 5.09, 11.691], [0.435, 7.34, 16.696], [7.498, 10.324, 15.146], [3.325, 0.332, 12.21], [7.64, 8.312, 15.361], [0.224, 8.686, 18.141], [0.455, 1.313, 16.085], [7.135, 5.844, 17.787], [2.112, 4.94, 14.604], [0.51, 3.654, 18.476]]}, "structure_after_r2SCAN": {"cell_angstrom": [10.5, 10.5, 29.0], "elements": "O O Si Si Si Si O Si O O O Si O O O O O O O O Si Si Si Si O O O O O O O Si O O O O O O Si O Si O O O Si Si Si Si O O Si Si Si O O O Si O O O O O O Si Si Si O O O O O O Hf O O O Hf O Hf O O Hf Hf O Hf O O O O Hf O Hf Hf O O O O O O O O O O O O O O O O Hf O O Hf Hf O Hf O O O O Hf Hf Hf O Hf Hf Hf Hf O O O O O O Hf O O O O Hf Hf O O Hf O In O O In Sn Sn O O O O Sn O Sn In O O O In O O O", "tags": "0100001111100111010100100100001000100110110110111110111110110001001100001121112222212221222111221122212121111112122221121212122112112221121121211111111111111111111111", "positions_angstrom": [[1.488, 1.186, 6.938], [3.528, 1.461, 9.769], [5.208, 3.607, 6.283], [2.001, 6.512, 8.504], [0.108, 1.765, 7.633], [2.524, 10.424, 6.713], [9.476, 4.6, 13.395], [9.339, 10.408, 12.226], [8.878, -0.029, 15.983], [4.875, 4.491, 12.712], [9.378, 3.053, 10.931], [10.142, 4.735, 7.933], [2.964, 9.984, 8.231], [9.128, 9.791, 10.743], [4.485, 9.562, 10.265], [10.063, 7.018, 14.541], [0.076, 7.246, 5.139], [9.983, 9.348, 13.261], [6.92, 10.474, 6.151], [5.554, 9.191, 12.572], [5.449, 0.636, 6.485], [6.545, 5.991, 6.424], [4.518, 5.596, 11.644], [3.738, 6.014, 6.148], [5.057, 3.62, 7.899], [6.826, 3.737, 9.783], [7.717, 6.801, 5.668], [5.443, 2.107, 5.806], [2.614, 6.814, 5.315], [1.752, 9.341, 5.781], [2.052, 7.22, 9.936], [5.653, 4.68, 8.962], [9.348, 0.839, 7.124], [1.266, 7.563, 7.507], [6.939, 8.467, 10.453], [9.539, 5.99, 7.112], [3.376, 6.123, 7.732], [2.934, 8.34, 12.148], [7.889, 4.592, 13.143], [9.103, 8.836, 6.254], [4.057, 9.449, 11.839], [0.28, 1.705, 9.266], [10.342, 3.314, 7.153], [-0.077, 1.07, 12.015], [8.308, 4.18, 10.371], [9.23, 7.217, 6.068], [3.268, 1.698, 11.357], [6.627, 7.997, 11.959], [4.63, 5.194, 10.069], [9.095, 4.765, 9.135], [0.268, 2.151, 10.847], [4.172, 0.146, 9.11], [1.999, 7.156, 11.558], [7.324, 3.051, 13.071], [7.134, 5.436, 14.285], [0.45, 7.203, 12.093], [9.742, 7.732, 13.119], [7.96, 9.428, 8.348], [1.824, 2.529, 11.311], [6.995, 0.691, 10.244], [6.523, 4.466, 5.857], [3.907, 4.44, 5.72], [3.986, 0.092, 5.965], [7.727, 9.758, 9.909], [1.427, 7.761, 5.891], [8.323, 10.082, 6.922], [5.074, 8.093, 16.778], [2.922, 5.866, 11.908], [5.176, 6.732, 5.957], [1.083, 5.178, 8.544], [6.45, 5.825, 8.075], [5.37, 0.556, 8.104], [6.973, 1.724, 19.42], [5.309, 5.48, 19.896], [7.024, 4.118, 21.745], [8.132, 7.702, 12.61], [6.894, 6.742, 19.447], [8.52, 5.533, 19.719], [7.025, 7.898, 23.124], [0.03, 6.652, 21.543], [3.525, 4.123, 21.755], [5.275, 5.234, 22.028], [3.523, 7.901, 23.13], [8.742, 2.793, 19.696], [5.275, -0.01, 22.037], [0.025, 4.122, 21.754], [8.774, 1.353, 23.517], [4.796, 3.409, 15.878], [1.774, 1.357, 23.524], [3.524, 2.653, 23.148], [5.275, 1.355, 23.514], [8.698, 4.326, 18.164], [0.088, 4.756, 14.972], [1.81, 0.185, 19.732], [1.775, 9.05, 23.561], [1.775, 3.802, 23.568], [3.051, 2.387, 14.278], [7.886, 0.38, 12.902], [8.771, 3.798, 23.566], [0.028, 9.376, 21.744], [3.517, 1.404, 21.561], [4.748, 2.202, 11.836], [1.773, 6.607, 23.508], [7.19, 3.083, 17.798], [7.023, 1.4, 21.559], [5.17, 2.722, 19.392], [4.511, 6.126, 15.114], [5.215, 8.007, 19.632], [1.874, 2.796, 19.841], [3.787, 1.558, 15.859], [1.6, 8.382, 16.072], [3.513, 6.652, 21.544], [6.397, 6.659, 15.721], [0.027, 7.9, 23.129], [5.277, 9.046, 23.556], [1.775, -0.004, 22.042], [7.025, 9.372, 21.738], [2.73, 8.114, 18.427], [1.364, 5.718, 16.796], [3.523, 9.377, 21.745], [8.746, 9.892, 18.008], [0.024, 2.653, 23.149], [1.757, 9.775, 17.786], [8.776, 6.603, 23.496], [0.061, 1.878, 19.549], [8.775, 5.233, 22.028], [1.774, 5.24, 22.033], [3.599, 6.708, 19.533], [5.292, 0.248, 19.919], [5.278, 3.799, 23.567], [5.31, 0.567, 15.129], [0.031, 0.675, 17.893], [5.273, 6.606, 23.495], [0.026, 1.405, 21.562], [7.025, 2.651, 23.145], [1.938, 5.528, 19.867], [6.849, 0.337, 17.825], [8.773, 9.043, 23.554], [8.747, 0.261, 19.819], [3.774, 4.262, 14.327], [8.776, -0.01, 22.038], [3.777, 0.14, 17.804], [7.023, 6.646, 21.541], [3.496, 1.549, 19.438], [1.974, 0.458, 16.075], [5.306, 4.089, 17.785], [7.51, 8.361, 18.422], [3.033, 2.666, 17.638], [3.186, 7.069, 16.392], [6.62, 1.722, 11.877], [5.411, 9.437, 18.256], [5.568, 6.8, 11.89], [10.158, 2.988, 15.544], [9.306, 5.618, 16.607], [3.675, 5.433, 17.868], [1.928, 4.288, 18.297], [7.865, 5.151, 11.58], [0.018, 7.241, 16.548], [7.088, 10.226, 14.952], [3.196, 0.286, 12.174], [7.335, 8.24, 15.199], [-0.189, 8.57, 17.973], [0.089, 1.094, 15.725], [6.75, 5.748, 17.566], [1.925, 4.92, 14.368], [0.075, 3.55, 18.206]]}, "run_times": ["melt and quench of 2 cells with the learned potential PET-MAD, 64 runs (166 atoms): 2,500 to 6,075 s each on 4 vCPUs (AMD EPYC, Intel Xeon).", "r²SCAN relaxation, 127 runs (166 atoms): 131 to 1,155 s each on 16 vCPUs (AMD EPYC, Intel Xeon).", "HSE06 single point, 4 runs (166 atoms): 437 to 1,219 s each on 16 vCPUs (AMD EPYC, Intel Xeon)."]}